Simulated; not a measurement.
{"formula": "W", "space_group": "Pm-3n", "property": "dilute substitutional solute", "of": {"solute": "Pt"}, "method": {"name": "r²SCAN supercell, relaxed in a fixed cell and corrected for its strain", "program": "dft", "known_error": "In pure non-magnetic metals, plain r²SCAN missed 22 measured heats of solution by 0.13 eV on average and up to 0.5, 32 changes of volume by 0.6 Å³ and up to 3.8, with transition metals' the worst, and 18 bindings with a vacancy by 0.07 eV and up to 0.2, and all three heats at saturation were 0.3 to 0.7 eV too high."}, "notes": ["One atom of Pt took the place of one of W in a supercell of 64 atoms that repeats every 10.1 Å, and the atoms were relaxed in the fixed cell. Each of two unlike sites was calculated.", "No site between the atoms was calculated. Each relaxation kept its starting symmetry, so a lower form with less would have been missed. Zero-point motion and the entropy of vibrations are left out.", "An element's sites are numbered in the order in which the structure lists them.", "The values leave out spin–orbit coupling.", "The remaining notes are on the crystal's structure and ground state.", "A real form can lie above another if it is made at high pressure or temperature. DFT can also misrank two forms, as r²SCAN puts rutile above anatase, and hcp Co above bcc."], "structure": {"cell": {"a": 5.054}, "sites": [["W", "2a", 0, 0, 0], ["W", "6c", 0.25, 0, 0.5]], "relaxed_in": "r²SCAN", "starting_structure": "a calculated one from the Open Quantum Materials Database"}, "values": {"replaces": "W", "site": ["W", "2a", 0, 0, 0], "heat_of_solution_from_its_element_eV": -0.24, "the_same_with_the_replaced_atom_put_in_its_reference_form_eV": -0.35, "heat_of_solution_at_saturation_eV": null, "change_of_volume_Å3_per_solute_atom": -2.0, "strongest_binding_with_a_neighbouring_vacancy_eV": 0.49}, "ground_state": {"method": "r²SCAN", "program": "dft", "energy_above_hull_meV_per_atom": 111, "magnetic_order": "none"}, "notes_on_the_results": {"notes": ["Its heat of solution on W1 is −0.35 eV, counted from fcc Pt (space group Fm-3m). It would be 0.72 eV on W2. At saturation the heat on W1 is 0.17 eV, with a chemical potential, counted from the element at 0 K, of −0.52 eV for Pt, in equilibrium with solid WPt₂ from the Materials Project. The higher that is, the less dissolves. The heats in these notes put the replaced atom in its element's reference form, which by this method lies 110 meV per atom below the host. That lowers them by as much, or by more where a compound sets one. The heat at saturation isn't settled for this form of the host, and is only for information.", "Relaxing moves the nearest atoms: 12 W by under 0.01 Å on average. By the cell's stress and the host's bulk modulus, each atom of Pt would shrink the crystal by 2.0 Å³, or 12% of a mean atom's volume. The Pt has next to no moment.", "Its binding energy with a vacancy of W2 at 2.83 Å is 0.49 eV, so they attract. There the Pt, which is on W1, moves 0.02 Å away from the empty site. That is counted from the solute and the vacancy in cells of their own, with every cell corrected for its strain.", "The remaining notes are on the crystal's structure and ground state.", "The crystal lies 111 meV per atom above another structure of this formula, a measured one (COD 9006486) in space group Im-3m."]}, "run_times": {"this_property": ["Choice of a supercell: 2 s on 16 vCPUs (AMD EPYC).", "r²SCAN single point, 3 runs (8 atoms, 1,024 k-points): 7 to 11 s each on 4 vCPUs (AMD EPYC), summing to 27 s.", "r²SCAN single point, 9 runs: from 32 s (64 atoms, 3×3×3 k-mesh, spin-polarised) to 4.6 min (63 atoms, 128 k-points) on 16 vCPUs (AMD EPYC), summing to 18 min.", "r²SCAN relaxation in a fixed cell, 8 runs (3×3×3 k-mesh): from 22 s (64 atoms, 3 steps) to 2.4 min (63 atoms, 6 steps) on 16 vCPUs (AMD EPYC), summing to 8.6 min.", "Together these used 7.0 vCPU-hours.", "Its runs, timed or not, include those on the perfect crystal, but not any shared ones behind its elements' energies and its competing phases."]}}